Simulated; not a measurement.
{"formula": "LiGdF4", "space_group": "I4_1/a", "property": "the elastic constants, and the bulk, shear and Young's moduli", "method": {"name": "small strains, starting from the crystal as relaxed in BLYP", "program": "our DFT code", "run_in": "BLYP", "as_run": ["Our DFT code strained the relaxed crystal, in BLYP."], "in_general": "The cell is strained slightly along each independent direction, its atoms are relaxed, and the elastic constants are read from the stresses, in the ground state's own method and magnetic order. The moduli are Hill's means for a dense polycrystal at 0 K. They say how a perfect crystal gives at first, and nothing of when it yields or breaks. Our DFT code, VASP or ABINIT gives the forces and stresses, and our own scripts fit the constants to them. Outside our DFT code they also relax the atoms, and they correct VASP's stress for its cutoff."}, "notes": ["Our DFT code strained the relaxed crystal, in BLYP."], "structure": {"origin_choice": 2, "cell": {"a": 5.315, "c": 11.15}, "sites": [["Li", "4a", 0, 0.25, 0.125], ["Gd", "4b", 0, 0.25, 0.625], ["F", "16f", 0.1613, 0.03, 0.7956]], "relaxed_in": "BLYP", "starting_structure": "a calculated one, made by putting other elements into a structure from the Materials Project or the Crystallography Open Database and relaxing it with the learned potential PET-OMat"}, "values": {"bulk_modulus_in_GPa": 72, "shear_modulus_in_GPa": 31, "Young's_modulus_in_GPa": 81}, "notes_on_the_results": {"notes": ["Elastic constants in GPa (atoms relaxed under strains of about 1%, x along a and y in the plane of a and b): C₁₁ = 105, C₁₂ = 46.3, C₁₃ = 53.6, C₃₃ = 136, C₄₄ = 34.5, C₆₆ = 26.3, C₁₆ = 9.4.", "A polycrystal, by Hill's mean: bulk modulus 71.9 GPa, shear modulus 30.8 GPa, Young's modulus 80.9 GPa, Poisson's ratio 0.31."]}, "run_times": {"this_calculation": ["Our DFT code, BLYP relaxation in a fixed cell for the elastic constants, 5 runs (12 atoms, 128 k-points, spin-polarised): from 8 s (2 steps) to 32 s (4 steps) on 16 vCPUs (AMD EPYC), summing to 98 s."]}}